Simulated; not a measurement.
{"formula": "Y6Zn2S", "space_group": "P2_1/c", "property": "relaxed structure and formation energy", "method": {"name": "r²SCAN", "program": "dft", "known_error": "On alloys and other crystals with few anions or none in our tests, it missed measured formation enthalpies by 0.05 eV per atom and volumes by 1.5% on average. Its competing phases and elements may have used any of our builds. Put on one zero, their energies agreed within 0.13 meV per atom in nine of ten, but about one magnetic run in fifty ended in another state."}, "notes": ["A learned potential took the relaxation's first steps, and DFT finished it. No distortion of lower symmetry was looked for, except any that an order of spins or orbitals brings, so the crystal may be unstable against one.", "The hull is built from a list of measured and predicted phases of these elements, in the same method. Most of those were relaxed by a learned potential and then loosely by DFT, which in a few left the potential's cell as it was.", "In our tests the cohesive energies of 22 transition metals missed by 0.4 eV per atom on average, and a compound carries its elements' errors in proportion.", "The states at the Fermi level are averaged over about 0.1 eV.", "A label such as Y1 counts that element's sites, in the structure's order.", "The formation energy is relative to hcp Y (ferromagnetic in r²SCAN, unlike the real metal; the moments lower that metal by about 40 meV per Y atom), hcp Zn and orthorhombic S₈.", "Our list of phases has no other structure of this formula, so none was compared."], "caution": "Some of these results are doubtful; see the notes after them.", "values": {"formation_energy_eV_per_atom": -0.659, "energy_above_hull_meV_per_atom": 35, "cohesive_energy_eV_per_atom": 4.06, "band_gap_eV": 0.0, "states_at_fermi_level_per_eV_per_atom": 0.5, "unenhanced_sommerfeld_coefficient_mJ_per_K2_per_mol_of_atoms": 1.19, "density_g_per_cm3": 4.76, "volume_Å3_per_atom": 27.02, "magnetic_order": "ferromagnetic", "kind_of_order_is_decided_in_this_method": true, "net_moment_μB_per_formula_unit": 1.99, "dimensions_of_bonding": 3, "is_polar": false, "nearest_neighbours_Å": {"Y–S": 2.71, "Y–Zn": 2.95}, "neighbours": {"Y1": "1 S at 2.73 Å, 3 Zn (1 at 2.95, 1 at 3.03 and 1 at 3.60 Å) and 9 Y at 3.58 to 3.88 Å", "Y2": "1 S at 2.71 Å, 3 Zn (1 at 2.95, 1 at 2.99 and 1 at 3.47 Å) and 9 Y at 3.58 to 3.89 Å", "Y3": "1 S at 2.73 Å, 2 Zn at 2.95 and 2.96 Å and 8 Y at 3.62 to 3.89 Å", "Zn": "8 Y (6 at 2.95 to 3.03 and 2 at 3.47 to 3.60 Å)", "S": "6 Y (2 at 2.71 and 4 at 2.73 Å) [SY₆ octahedron, angles 85 to 95°]"}, "lowest_mixture_of_other_formulas": [{"formula": "Y2Zn", "space_group": "Pnma", "share_of_atoms": 0.5, "formation_energy_eV_per_atom": -0.273, "structure_is_from": "OQMD"}, {"formula": "Y4ZnS2", "space_group": "Cmcm", "share_of_atoms": 0.389, "formation_energy_eV_per_atom": -1.435, "structure_is_from": "Alexandria"}, {"formula": "Y", "share_of_atoms": 0.111}], "energy_above_that_mixture_meV_per_atom": 35}, "structure": {"cell": {"a": 6.534, "b": 7.392, "c": 12.12, "beta": 123.83}, "sites": [["Y", "4e", 0.1112, 0.1734, 0.44], ["Y", "4e", 0.2695, 0.6949, 0.4352], ["Y", "4e", 0.3955, 0.0358, 0.2558], ["Zn", "4e", 0.1955, 0.1065, 0.7575], ["S", "2a", 0, 0, 0]], "relaxed_in": "r²SCAN", "before_relaxation": {"source": "a calculated one from the Alexandria database", "space_group": "P2_1/c", "cell": {"a": 6.566, "b": 7.306, "c": 12.08, "beta": 122.92}, "sites": [["Y", "4e", 0.1192, 0.1743, 0.4429], ["Y", "4e", 0.2774, 0.6952, 0.4402], ["Y", "4e", 0.3924, 0.0285, 0.2519], ["Zn", "4e", 0.1865, 0.1059, 0.7528], ["S", "2a", 0, 0, 0]]}}, "notes_on_the_results": {"notes": ["DFT often gives a metal weak moments that the real one lacks, so this one's may not be real."]}, "run_times": {"relaxation_and_ground_state": ["The learned potential PET-MAD, first guess at the structure, which DFT may not use (18 atoms): 10 s on 4 vCPUs (AMD EPYC).", "r²SCAN single point (18 atoms, 24 k-points, spin-polarised): 52 s on 4 vCPUs (AMD EPYC).", "r²SCAN single point, 11 runs: from 9 s (18 atoms, 96 k-points, light settings) to 2.5 min (36 atoms, 48 k-points, spin-polarised, light settings) on 16 vCPUs, summing to 11 min.", "r²SCAN relaxation, 2 runs (18 atoms): 37 s (90 k-points, 8 steps) and 65 s (80 k-points, spin-polarised, 6 steps) on 16 vCPUs (AMD EPYC).", "r²SCAN single point with band energies (18 atoms, 200 k-points, bands at 158 k-points, spin-polarised): 1.8 min on 16 vCPUs (Intel Xeon).", "Together these used 3.8 vCPU-hours."]}}